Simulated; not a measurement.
{"formula": "Ca2CuO3", "space_group": "Immm", "property": "the elastic constants, and the bulk, shear and Young's moduli", "method": {"name": "small strains, starting from the crystal as relaxed in r²SCAN+D4", "program": "our DFT code", "run_in": "r²SCAN+D4", "as_run": ["Our DFT code strained the relaxed crystal, in r²SCAN+D4."], "by_quantity": ["bulk modulus: r²SCAN+D4, Hill's mean"], "in_general": "The cell is strained slightly along each independent direction, its atoms are relaxed, and the elastic constants are read from the stresses, in the ground state's own method and magnetic order. The moduli are Hill's means for a dense polycrystal at 0 K. They say how a perfect crystal gives at first, and nothing of when it yields or breaks. Our DFT code, VASP or ABINIT gives the forces and stresses, and our own scripts fit the constants to them. Outside our DFT code they also relax the atoms, and they correct VASP's stress for its cutoff."}, "notes": ["Our DFT code strained the relaxed crystal, in r²SCAN+D4."], "structure": {"cell": {"a": 3.234, "b": 3.766, "c": 12.118}, "sites": [["Ca", "4i", 0, 0, 0.3504], ["Cu", "2a", 0, 0, 0], ["O", "2d", 0.5, 0, 0.5], ["O", "4i", 0, 0, 0.1605]], "relaxed_in": "r²SCAN+D4", "starting_structure": "a measured one from the Crystallography Open Database"}, "values": {"bulk_modulus_in_GPa": 127, "shear_modulus_in_GPa": 73, "Young's_modulus_in_GPa": 183}, "notes_on_the_results": {"notes": ["Elastic constants in GPa (atoms relaxed under strains of about 1%, x along a and y in the plane of a and b, averaged over magnetic domains): C₁₁ = 195, C₁₂ = 39.8, C₁₃ = 49.9, C₂₂ = 288, C₂₃ = 124, C₃₃ = 282, C₄₄ = 114, C₅₅ = 48.9, C₆₆ = 44.7.", "A polycrystal, by Hill's mean: bulk modulus 127 GPa, shear modulus 72.6 GPa, Young's modulus 183 GPa, Poisson's ratio 0.26.", "A scan of these strained cells with the program dftd4 found no sharp step in D4."]}, "run_times": {"this_calculation": ["Our DFT code, r²SCAN+D4 relaxation in a fixed cell for the elastic constants, 9 runs (12 atoms, 135 k-points, spin-polarised): from 5 s (1 step) to 15 s (4 steps) on 16 vCPUs (AMD EPYC), summing to 82 s.", "dftd4, D4 dispersion coefficients under strain (12 atoms): 2 s on 4 vCPUs (AMD EPYC).", "Together these used 22 vCPU-minutes."]}}